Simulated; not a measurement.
{"material": "amorphous Sb₃₁Ge₅Te₄₁S₂₃", "family": "selector and phase-change alloys", "design": {"base": "Te", "second": "Sb", "second_percent": 31, "third": "S", "third_percent": 23, "fourth": "Ge", "fourth_percent": 5}, "nominal_atomic_percent": {"Ge": 5.0, "S": 23.0, "Sb": 31.0, "Te": 41.0}, "method": "One cell of this glass, which learned potentials quenched from the melt and DFT then relaxed. One cell's values scatter about the glass's. The melts were cooled under a load, which was chosen to bring six trial glasses near their measured densities. So fast a quench leaves more disorder than a real glass has, and the composition may really crystallise or unmix. VASP then calculated the cells in r²SCAN+rVV10 at one k-point, without spin. A cell counts as relaxed if no force is over 0.15 eV/Å. A learned potential proposes how the ions follow a strain or a field, and directions in which it slides are pinned. That can leave one cell's modulus a fifth too high. The moduli are Voigt's averages, an upper bound. Neighbours are counted within 0.4 Å of the sum of their covalent radii but not across four-membered rings, and their means are over the atoms. The mean bond length averages each kind of bond's median. The formation energy is from the elements' crystals and molecules, whose runs had their own cutoff and k-meshes, with no correction. The electrons' responses are plain r²SCAN's. The spectrum is of independent electrons on a finer mesh, with the empty bands raised by HSE06's shift. Tauc's line is fitted where α is 100,000 to 400,000 per cm. The index is at 1550 nm, from that spectrum alone. The index leaves out the defects' absorption, below the Tauc gap or under 0.25 eV in r²SCAN. A nearly gapless cell's index can be a fifth from the others'.", "check_against_measurements": {"summary": "Against measurements on chalcogenide films and glasses, this method's mean error, and its root-mean-square error in a change, were: density 3% low and 4% (32 cases, and 1 with no value); Young's modulus 14% low and 20% (32 cases); index 7% high and 11% (18 cases); dielectric constant κ 4% high and 24% (8 cases, and 2 with no value); Tauc gap 22% low and 29% (27 cases). Over amorphous materials of all sorts, they were 1% high and 2% for 50 bond lengths, and 1% high and 13% for 53 coordination numbers. Between like materials the Tauc gap did no better than predicting no change. There were too few cases to judge dielectric constant κ. No formation energy or thermal conductivity was compared.", "properties": {"density": {"bar": "met", "least_change_taken_as_resolved": "10%"}, "Young's modulus": {"bar": "missed, with an error in a change of 20%, against a bar of 13% and 44% for predicting no change", "least_change_taken_as_resolved": "22%"}, "refractive index": {"bar": "missed, with an error in a change of 11%, against a bar of 3.5% and 22% for predicting no change", "least_change_taken_as_resolved": "13%"}, "mean bond length": {"bar": "missed, with an error in a change of 2.7% among films, against a bar of 2% and 22% for predicting no change", "least_change_taken_as_resolved": "4%"}, "mean coordination number": {"bar": "missed, with an error in a change of 13% (15% among films), against a bar of 10% and 69% for predicting no change", "least_change_taken_as_resolved": "17%"}}, "failed": {"Tauc gap, between like materials": "an error in a change of 29%, against a bar of 9% and 24% for predicting no change"}}, "atoms_in_the_cell": {"Ge": 5, "S": 24, "Sb": 32, "Te": 42}, "density_g_per_cm3": 5.072, "youngs_modulus_gpa": 19.948, "mean_coordination": 2.583, "mean_bond_length_angstrom": 2.702, "formation_energy_ev_per_atom": -0.069, "refractive_index": 3.845, "tauc_gap_ev": 0.992, "bulk_modulus_gpa": 15.682, "shear_modulus_gpa": 7.744, "hse06_gap_between_levels_at_gamma_ev": 1.085, "failures": ["It gave no response to a field. The electrons didn't reach self-consistency."], "structure_from_the_learned_potential": {"cubic_cell_side_angstrom": 14.795, "positions_angstrom": {"Ge": [[1.271, 10.264, 1.037], [9.784, 8.498, 5.435], [10.77, 8.328, 7.707], [11.8, 1.059, 9.002], [11.082, 12.417, 4.011]], "S": [[8.329, 7.978, 2.095], [10.569, 12.447, 6.164], [13.728, 0.504, 9.899], [13.77, 2.552, 12.695], [9.451, 13.41, 2.782], [13.73, 3.76, 8.316], [2.05, 2.475, 7.035], [10.911, 2.744, 10.146], [11.737, 14.252, 14.745], [11.123, 5.57, 1.453], [3.901, 0.427, 5.043], [4.895, 4.43, 8.532], [14.198, 10.96, 0.003], [10.798, 10.275, 8.701], [5.106, 11.299, 9.084], [7.787, 9.393, 5.388], [11.985, 1.145, 6.786], [7.317, 8.383, 9.592], [5.07, 2.447, 13.778], [1.533, 4.513, 14.356], [5.112, 4.565, 5.042], [3.86, 2.59, 2.262], [0.753, 14.037, 6.524], [0.476, 14.019, 13.099]], "Sb": [[4.556, 4.29, 0.556], [11.642, 4.608, 6.967], [13.514, 12.962, 9.098], [6.388, 6.696, 4.453], [1.534, 10.005, 8.658], [1.252, 2.121, 13.568], [12.339, 6.149, 3.461], [4.736, 3.516, 10.866], [7.567, 5.507, 8.596], [10.786, 0.552, 1.938], [11.424, 0.844, 12.647], [10.647, 10.005, 11.333], [5.944, 2.762, 3.554], [8.062, 10.238, 2.843], [10.729, 8.132, 0.764], [0.801, 11.638, 12.513], [5.914, 9.371, 11.457], [1.651, 5.719, 12.167], [4.484, 13.219, 7.636], [2.622, 7.847, 5.34], [14.449, 13.775, 0.716], [4.611, 12.994, 3.934], [0.552, 4.389, 6.58], [5.515, 2.422, 7.218], [1.532, 1.08, 5.062], [4.017, 0.378, 14.76], [14.157, 6.495, 9.423], [9.816, 14.771, 6.368], [12.983, 4.037, 14.616], [8.469, 1.85, 10.066], [7.452, 10.634, 8.473], [0.669, 12.149, 4.94]], "Te": [[3.664, 11.344, 13.17], [13.273, 8.256, 13.868], [12.315, 12.31, 11.637], [8.192, 1.263, 0.412], [10.441, 10.908, 14.343], [6.72, 13.134, 5.927], [6.27, 14.145, 1.452], [10.33, 6.33, 9.298], [3.231, 11.099, 5.704], [0.258, 1.686, 1.475], [7.756, 11.112, 14.678], [9.414, 7.126, 13.241], [4.464, 6.194, 12.051], [12.353, 5.954, 12.577], [13.049, 14.043, 3.591], [2.562, 8.656, 14.291], [7.751, 4.471, 11.218], [11.497, 9.786, 3.831], [4.601, 13.905, 12.34], [1.936, 6.479, 8.233], [12.865, 3.581, 4.417], [8.367, 3.026, 7.23], [8.026, 11.451, 11.184], [9.66, 5.959, 4.927], [0.391, 6.566, 2.037], [7.194, 4.592, 1.797], [14.413, 9.11, 10.535], [1.511, 12.697, 9.753], [5.5, 0.684, 9.453], [10.383, 3.132, 13.95], [2.233, 12.648, 1.744], [0.283, 9.085, 3.165], [1.826, 3.317, 10.638], [5.275, 10.371, 2.253], [13.077, 7.198, 6.775], [6.913, 8.368, 13.965], [5.003, 7.658, 6.785], [14.226, 10.409, 6.827], [8.556, 0.061, 12.639], [4.192, 7.813, 2.798], [2.339, 5.332, 3.777], [9.853, 14.011, 9.136]]}}, "structure_relaxed_by_dft": {"cubic_cell_side_angstrom": 15.038, "positions_angstrom": {"Ge": [[1.045, 10.51, 1.15], [9.978, 8.743, 5.463], [10.943, 8.576, 7.721], [12.092, 1.162, 9.054], [11.187, 12.706, 3.944]], "S": [[8.223, 8.027, 2.063], [10.597, 12.887, 6.088], [14.011, 0.514, 9.922], [14.314, 2.847, 12.881], [9.591, 13.352, 2.523], [14.01, 3.843, 8.308], [2.119, 2.564, 7.16], [11.321, 2.864, 10.273], [11.839, 14.409, 14.897], [11.598, 5.902, 1.367], [3.994, 0.588, 5.311], [5.037, 4.229, 8.944], [14.173, 11.126, 0.126], [11.358, 10.553, 8.578], [4.862, 11.585, 9.359], [7.894, 9.505, 5.31], [12.177, 1.348, 6.819], [6.032, 8.411, 10.225], [5.078, 2.385, 14.236], [1.816, 4.223, 14.782], [5.075, 4.509, 5.25], [3.696, 2.674, 2.374], [0.85, 14.313, 6.667], [0.039, 14.307, 13.351]], "Sb": [[4.323, 4.321, 0.53], [12.029, 4.655, 6.99], [13.718, 13.19, 9.13], [7.053, 6.706, 3.876], [1.659, 10.219, 8.795], [1.214, 1.722, 13.98], [12.825, 6.388, 3.391], [5.084, 3.133, 11.246], [7.55, 5.684, 8.975], [10.521, 0.519, 1.601], [11.982, 1.011, 12.931], [10.952, 10.114, 11.066], [5.784, 2.702, 3.674], [8.184, 10.327, 2.903], [11.088, 8.531, 0.518], [0.571, 11.93, 12.789], [6.247, 10.217, 11.892], [1.831, 5.089, 12.39], [4.497, 13.509, 7.811], [3.108, 8.148, 5.32], [14.363, 13.985, 0.951], [4.602, 13.437, 4.099], [0.741, 4.546, 6.682], [5.793, 2.392, 7.479], [1.594, 1.134, 5.222], [4.027, 0.34, 0.204], [14.321, 6.643, 9.568], [9.972, 0.21, 6.377], [13.343, 4.347, 14.851], [8.881, 2.063, 10.202], [6.456, 9.947, 8.329], [0.674, 12.341, 5.15]], "Te": [[3.348, 11.688, 13.475], [13.485, 8.53, 14.014], [12.396, 12.54, 11.599], [8.161, 0.857, 14.944], [10.536, 11.141, 14.158], [6.712, 13.258, 6.046], [6.23, 14.453, 1.896], [10.208, 6.872, 9.512], [3.197, 11.293, 6.042], [14.985, 1.676, 1.525], [7.909, 11.222, 14.839], [9.764, 7.172, 13.443], [4.585, 5.752, 12.453], [12.514, 6.144, 12.745], [13.142, 14.351, 3.731], [2.303, 9.013, 14.55], [8.123, 4.556, 11.542], [11.728, 10.088, 3.915], [4.58, 14.251, 12.749], [1.908, 6.43, 8.564], [13.021, 3.772, 4.431], [8.481, 3.46, 7.347], [8.443, 11.416, 10.563], [9.871, 6.214, 4.936], [0.532, 6.622, 2.297], [7.297, 4.505, 1.983], [14.728, 9.19, 10.685], [1.396, 12.865, 9.995], [6.028, 0.475, 9.599], [10.861, 3.071, 14.524], [1.987, 12.855, 1.952], [0.442, 9.188, 3.344], [2.242, 2.68, 11.011], [5.383, 10.787, 2.353], [13.257, 7.328, 6.883], [7.134, 8.599, 14.079], [5.21, 7.56, 7.059], [14.514, 10.571, 7.073], [9.2, 0.087, 12.452], [4.457, 8.19, 2.802], [2.973, 5.414, 4.13], [10.157, 14.385, 9.115]]}}, "run_times": ["melt and quench on a learned NEP in LAMMPS, and an anneal on PET-MAD-S 1.6, 6 runs (97 to 103 atoms): 1,047 to 1,286 s each on 4 vCPUs (AMD EPYC).", "r²SCAN+rVV10 relaxation in VASP, 6 runs (97 to 103 atoms): 857 to 3,002 s each on 16 vCPUs (AMD EPYC, Intel Xeon).", "r²SCAN response to a field in VASP, 3 runs (97 to 103 atoms): 3,262 to 5,813 s each on 16 vCPUs (AMD EPYC, Intel Xeon).", "r²SCAN+rVV10 force constants in VASP, 3 runs (97 to 103 atoms): 706 to 982 s each on 16 vCPUs (AMD EPYC).", "r²SCAN+rVV10 elastic constants in VASP, 6 runs (97 to 103 atoms): 1,009 to 2,433 s each on 16 vCPUs (AMD EPYC, Intel Xeon).", "HSE06 levels in VASP, 4 runs (97 to 103 atoms): 150 to 247 s each on 16 vCPUs (AMD EPYC, Intel Xeon).", "r²SCAN optical spectrum in VASP, 4 runs (97 to 103 atoms): 790 to 1,033 s each on 16 vCPUs (AMD EPYC).", "r²SCAN response to a field in VASP, with no result: 9,114 s on 16 vCPUs (AMD EPYC)."]}